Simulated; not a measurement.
{"formula": "CaPd3Sb", "space_group": "Imma", "property": "Bader charges", "method": {"name": "r²SCAN, with Bader's analysis of the density", "program": "our DFT code", "known_error": "In our tests on over 100 crystals, our DFT code's and VASP's mean charges of an element differed by 0.01 e in the median, and by about 0.3 e at most, in perchlorates, where our DFT code's match a calculation with all the electrons."}, "notes": ["A Bader charge is not an oxidation state: in a salt it's usually smaller, and in an alloy it also counts how the atoms share the space.", "Our own script averages the atoms' charges, and gives any maximum of the density on a bond between two like atoms of a non-metal or metalloid to those atoms.", "Electrons between the atoms, as in an electride, count as an atom's unless the density has a maximum there.", "The values leave out spin–orbit coupling."], "values": {"mean_charges_e": {"Ca": 1.42, "Pd": -0.49, "Sb": 0.06}, "mean_basin_volumes_Å3": {"Ca": 13.6, "Pd": 20.6, "Sb": 23.7}}, "structure": {"cell": {"a": 5.518, "b": 7.957, "c": 9.02}, "sites": [["Ca", "4e", 0, 0.25, 0.4954], ["Pd", "4e", 0, 0.25, 0.8144], ["Pd", "8g", 0.25, 0.0581, 0.25], ["Sb", "4a", 0, 0, 0]], "relaxed_in": "r²SCAN", "starting_structure": "a calculated one from the Alexandria database"}, "ground_state": {"method": "r²SCAN", "program": "our DFT code", "energy_above_hull_meV_per_atom": 84, "magnetic_order": "none"}, "run_times": {"this_property": ["Our DFT code, r²SCAN single point with Bader charges (10 atoms, 500 k-points): 85 s on 4 vCPUs (Intel Xeon)."]}}